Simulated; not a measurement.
{"formula": "Ca2ZnGa", "space_group": "P4/mmm", "property": "relaxed structure and formation energy", "method": {"name": "r²SCAN", "program": "dft", "known_error": "On alloys and other crystals with few anions or none in our tests, it missed measured formation enthalpies by 0.05 eV per atom and volumes by 1.5% on average. Its competing phases and elements may have used any of our builds. Put on one zero, their energies agreed within 0.13 meV per atom in nine of ten, but about one magnetic run in fifty ended in another state."}, "notes": ["A learned potential took the relaxation's first steps, and DFT finished it. No distortion of lower symmetry was looked for, except any that an order of spins or orbitals brings, so the crystal may be unstable against one.", "The hull is built from a list of measured and predicted phases of these elements, in the same method. Most of those were relaxed by a learned potential and then loosely by DFT, which in a few left the potential's cell as it was.", "The states at the Fermi level are averaged over about 0.1 eV.", "The formation energy is relative to fcc Ca, hcp Zn and α-Ga."], "structure": {"cell": {"a": 3.635, "c": 7.37}, "sites": [["Ca", "2g", 0, 0, 0.2503], ["Zn", "1c", 0.5, 0.5, 0], ["Ga", "1d", 0.5, 0.5, 0.5]], "relaxed_in": "r²SCAN", "before_relaxation": {"source": "a calculated one from the Alexandria database", "space_group": "P4/mmm", "cell": {"a": 3.688, "c": 7.32}, "sites": [["Ca", "2g", 0, 0, 0.2511], ["Zn", "1c", 0.5, 0.5, 0], ["Ga", "1d", 0.5, 0.5, 0.5]]}}, "values": {"formation_energy_eV_per_atom": -0.361, "energy_above_hull_meV_per_atom": 47, "cohesive_energy_eV_per_atom": 2.48, "band_gap_eV": 0.0, "states_at_fermi_level_per_eV_per_atom": 0.51, "unenhanced_sommerfeld_coefficient_mJ_per_K2_per_mol_of_atoms": 1.21, "density_g_per_cm3": 3.67, "volume_Å3_per_atom": 24.34, "magnetic_order": "none", "dimensions_of_bonding": 3, "is_polar": false, "nearest_neighbours_Å": {"Ca–Ga": 3.16, "Ca–Zn": 3.16}, "neighbours": {"Ca": "4 Ga at 3.16 Å, 4 Zn at 3.16 Å and 6 Ca (4 at 3.63, 1 at 3.68 and 1 at 3.69 Å)", "Zn": "8 Ca at 3.16 Å", "Ga": "8 Ca at 3.16 Å"}, "shortest_distances_of_other_pairs_Å": {"Zn–Zn": 3.63, "Ga–Ga": 3.63, "Zn–Ga": 3.68}, "lowest_mixture_of_other_formulas": [{"formula": "Ca8Ga7", "space_group": "P2_13", "share_of_atoms": 0.399, "formation_energy_eV_per_atom": -0.519, "structure_is_by_analogy": true}, {"formula": "CaZn2", "space_group": "Imma", "share_of_atoms": 0.375, "formation_energy_eV_per_atom": -0.318, "structure_is_from": "the Materials Project"}, {"formula": "Ca28Ga11", "space_group": "Imm2", "share_of_atoms": 0.226, "formation_energy_eV_per_atom": -0.362, "structure_is_from": "the Materials Project"}], "energy_above_that_mixture_meV_per_atom": 47}, "notes_on_the_results": {"notes": ["Another structure of this formula, one from the Materials Project in space group Fm-3m, lies 15 meV per atom below the crystal. That structure has a formation energy of −0.375 eV per atom and 24.3 Å³ per atom, and is listed with 4 atoms in its primitive cell. On its own mesh of k-points, that structure's gap is zero in r²SCAN.", "No lower state came from starting with parallel or opposed spins."]}, "run_times": {"relaxation_and_ground_state": ["The learned potential PET-MAD, first guess at the structure, which DFT may not use (4 atoms): 14 s on 4 vCPUs (AMD EPYC).", "r²SCAN single point, 10 runs: from 7 s (4 atoms, 392 k-points, light settings) to 31 s (8 atoms, 200 k-points, spin-polarised, light settings) on 4 vCPUs (Intel Xeon), summing to 2.6 min.", "r²SCAN relaxation (4 atoms, 384 k-points, 5 steps): 22 s on 4 vCPUs (Intel Xeon).", "r²SCAN relaxation (4 atoms, 2,028 k-points, 5 steps): 13 s on 16 vCPUs (Intel Xeon).", "r²SCAN single point with band energies (4 atoms, 486 k-points, bands at 214 k-points): 31 s on 4 vCPUs (Intel Xeon).", "Together these used 18 vCPU-minutes."]}}